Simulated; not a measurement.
{"what": "Modifying a surface, as before an etch: added Br, on bare Ru(10-10)", "coverage": "6 Br atoms in the cell, which is 6.5 per nm², or 3/4 for each (1×1) cell of the unreconstructed face", "series": "The coverage changes, through 1, 2, 4, 6, 8, 12 and 16 in the cell.", "method": "Plane-wave PAW DFT in our DFT code, with a smooth cutoff centred on 570 eV, a shifted 3×4 mesh, a dipole correction, and Gaussian smearing of 0.2 eV, extrapolated to zero. Slabs and gases were relaxed in r²SCAN+rVV10. RPBE and rev-vdW-DF2 are single points on the r²SCAN+rVV10 structures and lattice, and of those only rev-vdW-DF2 has dispersion. The cell keeps the untreated lattice, so a modified layer can be strained. Energies have no zero-point, thermal or spin–orbit terms, and none is a barrier. Each slab's energy had a search for lower electronic states, spin-polarised ones included. Each gas is the lowest of a few shapes, in each functional's own lowest spin, which needn't be the measured ground state.", "starting_surface": "Ru₆₄, over 91.7 Å². The slab was cut from the bulk crystal, with 8 atomic layers. The lowest 2 are held at the bulk's places.", "search": "Basin hopping with short anneals, on the learned potentials PET-MAD-XS and PET-MAD-S (1.6), which have no spin, tried 8,755 structures, with the added atoms on the surface, in its bonds and beneath it. The lowest structures at a lower coverage (repeated at other sites) and with other added elements were also tried here, first on a learned potential. The surface's own atoms could move, but none was added or lost. A structure didn't count if a molecule had come off, if two like added atoms had bonded, if one lay among the held atoms, or if it stood over 6 Å above the starting top. DFT calculated 16 of them and relaxed 8, with PET-MAD-S choosing the optimiser's steps. The lowest in this cell needn't be the real surface's form, nor one that it can reach.", "known_errors": "This kind's check against measurements passed for structures, and missed for energies and levels. In r²SCAN+rVV10, 25 bond lengths of adatoms on metals, Si and Ge were off by a mean 1.3% (0.03 Å), and the commonest site was right in all 30 layers, though for I on Ni(100) the lowest structure was a rebuilt one, and not the measured overlayer. It overbound H, O, Cl and I on metals by a mean 12% of the bond to the free atom (0.41 eV in 14 cases, against a mark of 8%), and by 28% in the four with a halogen. On those 14, rev-vdW-DF2 erred by 12% and RPBE by 5%. They take the lowest calculated coverage, which can be below the measured one. In r²SCAN+rVV10, eight changes of a work function, ionisation energy or electron affinity were off by a mean 38% (0.51 eV, against a mark of 25%), and 11 of 12 measured signs were right. The largest error was 87% (2.6 eV), for O on diamond, where the search found a rebuilt layer that the real surface needn't have. Against nine measured enthalpies of reactions among main-group gases, the bare electronic energies were off by a mean 2% (0.16 eV) in r²SCAN+rVV10, 8% in RPBE, 5% in rev-vdW-DF2 and 2% in HSE06. Against four of tungsten's fluorides, which also lack spin–orbit coupling, r²SCAN+rVV10 overbound by a mean 7% (0.9 eV). Removal energies haven't been checked against measurements, and aren't etch rates. They can jump by several eV between coverages, with how well the hole heals. Of about 1,600 whose remaining atoms another calculation also reached, a fifth were over 10% lower with the rest in its lowest known form. RPBE's removal energies can be far below the others'. In one test each on Si, TiN and HfO₂, relaxing the slabs in RPBE at its own volume raised them by 1, 5 and 19% (up to 0.65 eV), which closed under a fifth of that difference. A second search, twice as hard and from another seed, ended over 0.05 eV a cell above or below the first in 3 of 78 plain overlayers, and in 33 of 76 rebuilt layers. Those 33 differed by a median 3% of the mean reaction energy (0.04 eV), and four by over 10%. On the same structures and one k-point, VASP differed from our DFT code by a mean 0.7% in both 173 reaction energies (0.01 eV) and 100 removal energies (0.03 eV).", "doubts": ["Some of these results are doubtful; see the notes after them."], "lowest_structure_in_r²SCAN+rVV10": "The added atoms lie on the surface, and break none of its back bonds.", "reaction_energies_eV (negative is downhill)": [{"reaction": "1/2 Br₂(g) → Br(surface)", "mean_from_the_starting_surface": {"r²SCAN+rVV10": -2.55, "RPBE": -1.74, "rev-vdW-DF2": -2.32}, "methods_on_its_sign": "they agree", "mean_from_4_to_6_in_the_cell": {"r²SCAN+rVV10": -2.15, "RPBE": -1.08, "rev-vdW-DF2": -1.87}}, {"reaction": "Br(g) → Br(surface)", "mean_from_the_starting_surface": {"r²SCAN+rVV10": -3.72, "RPBE": -2.85, "rev-vdW-DF2": -3.56}, "methods_on_its_sign": "they agree"}, {"reaction": "HBr(g) → Br(surface) + 1/2 H₂(g)", "mean_from_the_starting_surface": {"r²SCAN+rVV10": -2.03, "RPBE": -1.26, "rev-vdW-DF2": -1.87}, "methods_on_its_sign": "they agree"}], "taking_off_an_atom": {"about": "The energy to take one atom of the surface into the gas, alone or with ligands from within 5 Å. PET-MAD-S ranked up to 12 unlike atoms that have enough within that reach, mostly with only their own and the nearest others, and DFT relaxed what the easiest of those left behind. That had no further search, so each value is an upper bound on its reaction's energy in this cell. A lone atom was taken from a modified site. Bonds and moves are net changes, since a like atom can drop into the hole. Only these products were tried.", "from_this_surface": [{"leaves_as": "Ru(g)", "its_unpaired_electrons_in_r²SCAN+rVV10": 4, "energy_eV": {"r²SCAN+rVV10": 7.24, "RPBE": 6.35, "rev-vdW-DF2": 7.7}, "methods_on_the_sign": "they agree", "bonds_cut": {"Ru–Ru": 8, "Ru–Br": 2}, "atoms_tried": 3, "largest_move_of_the_rest_Å": 0.32, "doubts": ["Some of these results are doubtful; see the notes after them."], "notes_on_the_results": {"doubts": ["It's magnetic in r²SCAN+rVV10 (10.5 μB over all atoms) but hardly or not at all in RPBE, so that may be r²SCAN's known excess of magnetism.", "In r²SCAN+rVV10 the program warned of: unconfirmed state.", "In RPBE the program warned of: unconfirmed state.", "In rev-vdW-DF2 the program warned of: unconfirmed state."]}}, {"leaves_as": "RuBr₃(g)", "its_unpaired_electrons_in_r²SCAN+rVV10": 3, "energy_eV": {"r²SCAN+rVV10": 8.62, "RPBE": 5.59, "rev-vdW-DF2": 8.39}, "methods_on_the_sign": "they agree", "bonds_cut": {"Ru–Ru": 8, "Ru–Br": 7}, "net_bonds_gained_by_the_rest": {"Ru–Br": -1}, "its_ligands": "It had 2 of its 3 ligands, and took 1 from other atoms.", "atoms_tried": 5, "largest_move_of_the_rest_Å": 2.44, "doubts": ["Some of these results are doubtful; see the notes after them."], "notes_on_the_results": {"doubts": ["It's magnetic in r²SCAN+rVV10 (13.0 μB over all atoms) but hardly or not at all in RPBE, so that may be r²SCAN's known excess of magnetism.", "In r²SCAN+rVV10 the program warned of: unconfirmed state.", "In RPBE the program warned of: unconfirmed state.", "In rev-vdW-DF2 the program warned of: unconfirmed state."]}}, {"leaves_as": "RuBr₄(g)", "its_unpaired_electrons_in_r²SCAN+rVV10": 4, "energy_eV": {"r²SCAN+rVV10": 9.98, "RPBE": 6.25, "rev-vdW-DF2": 9.25}, "methods_on_the_sign": "they agree", "bonds_cut": {"Ru–Br": 10, "Ru–Ru": 8}, "its_ligands": "It had 2 of its 4 ligands, and took 2 from other atoms.", "atoms_tried": 5, "largest_move_of_the_rest_Å": 0.16, "doubts": ["Some of these results are doubtful; see the notes after them."], "notes_on_the_results": {"doubts": ["It's magnetic in r²SCAN+rVV10 (13.2 μB over all atoms) but hardly or not at all in RPBE, so that may be r²SCAN's known excess of magnetism.", "In r²SCAN+rVV10 the program warned of: unconfirmed state.", "In RPBE the program warned of: unconfirmed state.", "In rev-vdW-DF2 the program warned of: unconfirmed state."]}}], "from_the_starting_surface": [{"leaves_as": "Ru(g)", "its_unpaired_electrons_in_r²SCAN+rVV10": 4, "energy_eV": {"r²SCAN+rVV10": 7.91, "RPBE": 6.92, "rev-vdW-DF2": 8.22}, "methods_on_the_sign": "they agree", "bonds_cut": {"Ru–Ru": 8}, "atoms_tried": 3, "largest_move_of_the_rest_Å": 0.07, "doubts": ["Some of these results are doubtful; see the notes after them."], "notes_on_the_results": {"doubts": ["It's magnetic in r²SCAN+rVV10 (13.0 μB over all atoms) but hardly or not at all in RPBE, so that may be r²SCAN's known excess of magnetism.", "In r²SCAN+rVV10 the program warned of: unconfirmed state.", "In RPBE the program warned of: unconfirmed state.", "In rev-vdW-DF2 the program warned of: unconfirmed state."]}}]}, "the_modified_layer": {"about": "All in r²SCAN+rVV10, as means over each group. For the surface's own atoms, two numbers are the values before and after the modification. Bonds are judged by distance. A back bond joins two of the starting surface's atoms, other than H and terminal groups, and counts as broken once it's 25% longer or another atom has gone into it. ICOHP (more negative for a stronger covalent bond, and not a bond energy) and the bond order ICOBI come from our DFT code's own, still provisional projection, and compare only between bonds of the same elements. Bader's charges are left out where their basins are in doubt. Löwdin's depend on the projection, and show only trends.", "added_atoms": [{"atoms": "4 Br, bonded to 3 Ru", "height_over_those_Å": 1.85, "Bader_charge_e": -0.36, "Löwdin_charge_e": -0.16, "Br–Ru": {"length_Å": 2.644, "range_Å": [2.57, 2.68], "ICOHP_eV": -1.57, "ICOBI": 0.25}}, {"atoms": "2 Br, bonded to 2 Ru", "height_over_those_Å": 2.18, "Bader_charge_e": -0.4, "Löwdin_charge_e": -0.26, "Br–Ru": {"length_Å": 2.538, "ICOHP_eV": -2.22, "ICOBI": 0.36}}], "lowest_and_highest_added_atom_over_the_starting_top_Å": [1.7, 2.19], "mean_distance_to_the_nearest_like_added_atom_Å": {"Br": 3.81}, "the_surface's_atoms": [{"atoms": "8 Ru, bonded to 1 Br of the added atoms", "rise_Å": -0.01, "Bader_charge_e": [-0.04, 0.12], "change_of_Löwdin_charge_e": 0.1, "size_of_the_Hirshfeld_moment_μB": [0.38, 0.31], "back_bonds_an_atom": {"before": 9.0, "kept": 9.0}, "kept_back_bonds": {"to": "Ru", "length_Å": [2.635, 2.636], "ICOHP_eV": [-1.6, -1.55], "ICOBI": [0.359, 0.343]}}, {"atoms": "4 Ru, bonded to 2 Br of the added atoms", "rise_Å": 0.12, "Bader_charge_e": [-0.04, 0.1], "change_of_Löwdin_charge_e": 0.05, "size_of_the_Hirshfeld_moment_μB": [0.75, 0.03], "back_bonds_an_atom": {"before": 8.0, "kept": 8.0}, "kept_back_bonds": {"to": "Ru", "length_Å": [2.627, 2.69], "ICOHP_eV": [-1.64, -1.42], "ICOBI": [0.386, 0.335]}}], "broken_back_bonds_in_the_cell": 0, "the_cell's_net_and_summed_absolute_moments_μB": {"before": [-0.0, 13.8], "after": [0.0, 9.9], "note": "6.6 of that last sum lies on the held atoms at the slab's back, and not in the modified layer."}}, "levels_eV": {"work_function_before_and_after": {"r²SCAN+rVV10": [4.86, 4.74], "RPBE": [4.57, 4.47], "rev-vdW-DF2": [5.01, 4.78]}, "its_change": {"r²SCAN+rVV10": -0.12, "RPBE": -0.1, "rev-vdW-DF2": -0.24}}, "other_structures": {"others_that_r²SCAN+rVV10_relaxed_to_within_0.01_to_0.2_eV_a_cell": 2, "some_with_other_sites_or_bonds (which needn't be the next lowest)": [{"r²SCAN+rVV10_energy_above_this_one_eV_a_cell": 1.42, "added_atoms": "5 Br bonded to 2 Ru; 1 Br bonded to 3 Ru. Broken bonds of the surface's own: 6. New ones: 2."}]}, "structure": {"about": "Relaxed in r²SCAN+rVV10, in Cartesian Å, and without its 32 deepest atoms.", "cell": [[10.788, 0.0, 0.0], [0.0, 8.504, 0.0], [0.0, 0.0, 27.0]], "added": ["Br 1.35 3.15 11.83", "Br 1.35 7.40 11.83", "Br 8.56 1.06 11.34", "Br 4.93 5.31 11.34", "Br 8.56 5.31 11.34", "Br 4.93 1.06 11.34"], "others": ["Ru 5.37 3.19 9.76", "Ru 8.11 7.44 9.76", "Ru 8.11 3.19 9.76", "Ru 5.37 7.44 9.76", "Ru 0.05 3.19 9.65", "Ru 0.05 7.44 9.65", "Ru 2.64 3.19 9.65", "Ru 2.64 7.44 9.65", "Ru 9.46 1.06 8.94", "Ru 9.46 5.31 8.94", "Ru 4.02 5.31 8.94", "Ru 4.02 1.06 8.94", "Ru 1.35 1.06 8.91", "Ru 1.35 5.31 8.91", "Ru 6.74 1.06 8.89", "Ru 6.74 5.31 8.89", "Ru 9.44 3.19 7.44", "Ru 9.44 7.44 7.44", "Ru 4.04 7.44 7.44", "Ru 4.04 3.19 7.44", "Ru 6.74 3.19 7.42", "Ru 6.74 7.44 7.42", "Ru 1.35 3.19 7.41", "Ru 1.35 7.44 7.41", "Ru 5.40 1.06 6.66", "Ru 8.08 1.06 6.66", "Ru 5.40 5.31 6.66", "Ru 8.08 5.31 6.66", "Ru 10.78 1.06 6.65", "Ru 2.70 1.06 6.65", "Ru 10.78 5.31 6.65", "Ru 2.70 5.31 6.65"]}, "notes_on_the_results": {"doubts": ["It's magnetic in r²SCAN+rVV10 (9.9 μB over all atoms) but hardly or not at all in RPBE, so that may be r²SCAN's known excess of magnetism.", "Of the starting surface: It's magnetic in r²SCAN+rVV10 (13.8 μB over all atoms) but hardly or not at all in RPBE, so that may be r²SCAN's known excess of magnetism."]}, "run_times": ["r²SCAN+rVV10 relaxation of the starting surface in our DFT code, with other functionals' single points (64 atoms): 5,924 s on 16 vCPUs (AMD EPYC).", "r²SCAN+rVV10 relaxations of a gas in our DFT code, with other functionals' single points, 7 runs (1 to 5 atoms): 29 to 2,748 s each on 8 vCPUs (AMD EPYC).", "relaxations with the treatment undone, on the learned potential PET-MAD-S (1.6): 27 s on 32 vCPUs (AMD EPYC 9755).", "r²SCAN+rVV10 relaxations of the surfaces that products leave behind, in our DFT code, with other functionals' single points, 2 runs (63 to 65 atoms): 2,002 to 15,066 s each on 32 vCPUs (AMD EPYC, Intel Xeon).", "basin hopping on the learned potentials PET-MAD-XS and PET-MAD-S (1.6), 2 runs (70 atoms): 846 to 864 s each on 16 vCPUs (AMD EPYC, Intel Xeon).", "r²SCAN+rVV10 relaxations of a coverage's candidates in our DFT code, with other functionals' single points (70 atoms): 13,815 s on 32 vCPUs (AMD EPYC).", "relaxations with a learned potential, and not DFT, 3 runs (70 atoms): 2 s each on one shared H100."]}